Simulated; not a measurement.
{"formula": "Li3Al(BO3)2", "space_group": "P-1", "property": "band gap", "method": {"name": "HSE06, without phonons or spin–orbit coupling, but for the values that name the coupling", "program": "dft"}, "notes": ["Coordinates of k are in the reciprocal axes of the conventional cell."], "caution": "The crystal's structure or ground state is in some doubt; see the notes after the results.", "structure": {"cell": {"a": 4.871, "b": 6.159, "c": 7.879, "alpha": 74.61, "beta": 89.29, "gamma": 89.49}, "sites": [["Li", "2i", 0.1682, 0.2626, 0.3892], ["Li", "2i", 0.1765, 0.9687, 0.7385], ["Li", "2i", 0.3192, 0.1037, 0.0716], ["Al", "2i", 0.3508, 0.4471, 0.7278], ["B", "2i", 0.1642, 0.6732, 0.0901], ["B", "2i", 0.3414, 0.8215, 0.4301], ["O", "2i", 0.1208, 0.3377, 0.8978], ["O", "2i", 0.2085, 0.9904, 0.3192], ["O", "2i", 0.2266, 0.7059, 0.592], ["O", "2i", 0.2924, 0.8366, 0.9681], ["O", "2i", 0.3103, 0.5139, 0.2167], ["O", "2i", 0.3882, 0.2419, 0.6045]], "relaxed_in": "r²SCAN", "starting_structure": "a measured one from the Crystallography Open Database"}, "values": {"band_gap_eV": 6.89, "gap_type": "indirect", "valence_top_at": "zone-boundary point k = (0.5, 0.5, 0)", "conduction_bottom_at": "Γ", "least_direct_gap_eV": 7.12, "least_direct_gap_at": "Γ", "band_gap_with_spin_orbit_eV": 6.89}, "ground_state": {"method": "r²SCAN", "program": "dft", "energy_above_hull_meV_per_atom": 16, "band_gap_eV": 5.72, "magnetic_order": "none"}, "notes_on_the_results": {"notes": ["Spin–orbit coupling doesn't change the gap in r²SCAN on this structure, and so is taken not to change HSE06's.", "The remaining notes are on the crystal's structure and ground state.", "Learned potentials relaxed some other structures of this formula and put them higher, and DFT didn't calculate them, so one may still be lower."], "on_the_method": {"known_error": "In our tests on 19 crystals other than halides to which it gave over 6 eV, HSE06 missed the measured gap, mostly an edge of absorption, by 0.65 eV on average, and was usually too narrow."}}, "run_times": {"this_property": ["HSE06 single point with band energies (24 atoms, 24 k-points, bands at 4 k-points): 17 s on 16 vCPUs (AMD EPYC).", "r²SCAN+SOC single point with band energies (24 atoms, 48 k-points, with a search for the band edges over many further k-points): 17 s on 16 vCPUs (AMD EPYC).", "Together these used 9.1 vCPU-minutes.", "Of these, the runs added for a study of the band edges with spin–orbit coupling (methods run: r²SCAN+SOC) used 4.5 vCPU-minutes.", "A calculation may also rest on runs that weren't added for it."]}}